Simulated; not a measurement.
{"guest": "Mo", "face": "C49-TiSi₂(021)", "about": "Mo in place of Ti, from the face inwards. That bears on whether it gathers at the face of a growing film of TiSi2, or is buried in it. The face was cut from the crystal with a = 3.54, b = 13.59, c = 3.57 Å, with Si outermost. By rev-vdW-DF2's static energies this ending would take up more Si even at the film's Si-poor limit, so the real face would probably be partly covered.", "method": "Plane-wave PAW DFT in VASP 6.6.1, with its usual datasets at 450 eV. rev-vdW-DF2 made the structures, from the proposals of the learned potential PET-MAD. RPBE, BEEF-vdW and r²SCAN+rVV10 are single points on those, with all lengths scaled to each one's own lattice. The face is an ideal one, in a small cell with no other defect, and energies are electronic unless they say otherwise. The slab is Ti24Si48, 11.8 Å thick with its lowest 24 atoms held, in a cell of 0.81 nm² by 25.3 Å. Its k-mesh is 2×2 shifted for structures and 4×4 shifted for energies, which are extrapolated from a Gaussian smearing of 0.2 eV, and have a dipole correction. The slab's runs have no spin, and each state was tested for a magnet from one start in rev-vdW-DF2. Against rev-vdW-DF2's, lengths are +0.8% in RPBE, -0.1% in BEEF-vdW, -0.4% in r²SCAN+rVV10. The guest is counted from solid Mo, and the atom that it replaces from solid Ti, which needn't be in equilibrium with this compound.", "search": "One Ti atom was replaced in each of 4 of its planes. At each site, PET-MAD relaxed 32 starts up to 1.5 Å off the site, and DFT the lowest one or two that stayed within 2.4 Å of it and left the other atoms on theirs. Any structure in which whole planes of the film had slid was set aside, even if lower, since these values are for the unfaulted film. The guest may be lower between the atoms, on top of the face, or where a neighbour has filled the site, none of which is sought here, and nor is any barrier.", "known_errors": ["Our check against measurements, mostly quoted ones, had only lone atoms in pure metals, with no halogen and only two on a lattice site. It added the interstitials' zero-point energies. For the deepest H's energy against the enthalpy of solution in the bulk, in 14 cases (H), rev-vdW-DF2 was off by a mean 0.11 eV (24% of their mean size), and by 21% in the changes between them, which met our mark. The first figure is 42% in RPBE, 52% in BEEF-vdW and 23% in r²SCAN+rVV10. For the face's state against the deepest, beside the enthalpy of segregation, in 15 cases (C, S, Si and H), rev-vdW-DF2 was off by a mean 0.29 eV (23% of their mean size), and by 56% in the changes between them, which missed our mark. The first figure is 25% in RPBE, 25% in BEEF-vdW and 30% in r²SCAN+rVV10. Those on a lattice site were off by 0.70 eV (50%) and 0.75 eV (79%), against measurements that we had marked beforehand as weak.", "In random samples, the differences between a case's states and tops moved by a mean 0.01 eV (1% of their mean size) and at most 0.10 eV, in 174 cases, with two more k-points each way in rev-vdW-DF2. Lone atoms' formation energies then moved by a mean 0.01 eV (1% of their mean size) and at most 0.14 eV, in 171 cases. The Bader charges' grid wasn't tested.", "Our DFT code, a second code with its own datasets, differed on the energies between states and tops by a mean 0.02 eV (1% of their mean size) and at most 0.14 eV, in 122 cases, and in r²SCAN+rVV10 by a mean 0.02 eV (1% of their mean size) and at most 0.15 eV, in 122 cases. It didn't repeat the formation energies.", "On lattice sites, a larger slab moved those differences in rev-vdW-DF2 by a mean 0.11 eV (13% of their mean size) and at most 0.53 eV, in 18 cases, and the formation energies by a mean 0.09 eV (5% of their mean size) and at most 0.59 eV, in 20 cases.", "Between the atoms, a larger slab moved those differences in rev-vdW-DF2 by a mean 0.08 eV (4% of their mean size) and at most 0.37 eV, in 9 cases, and the formation energies by a mean 0.05 eV (4% of their mean size) and at most 0.20 eV, in 9 cases.", "With three times the starts, on the same potential, 1 of 119 states and 1 of 15 tops were new or over 0.05 eV lower."], "sites": [{"site_under_the_outermost_atoms_Å": 1.0, "the_guest_lies": "in the site", "formation_energy_eV": {"rev-vdW-DF2": 0.71, "RPBE": 0.59, "BEEF-vdW": 0.6, "r²SCAN+rVV10": 0.7, "range": "0.12 eV, 18% of their mean size", "signs": "agree"}, "energy_over_that_at_4.5_Å_eV": {"rev-vdW-DF2": -0.33, "RPBE": -0.35, "BEEF-vdW": -0.34, "r²SCAN+rVV10": -0.37, "range": "0.04 eV, 12% of their mean size", "signs": "agree"}, "in_rev-vdW-DF2": {"move_off_the_site_Å": 0.21, "height_over_the_clean_face's_outermost_atoms_Å": -1.26, "nearest_neighbours_Å": {"Si": [2.48, 2.51, 2.51, 2.62, 2.62, 2.64, 2.67, 2.67]}, "bader_charge_e": 0.2, "largest_move_of_a_film_atom_Å": 0.13, "it_and_its_neighbours_Å": "Mo 0.00 0.00 -1.26; Si -0.77 0.53 -3.56; Si 2.19 0.62 -2.31; Si 0.20 -2.27 -2.31; Si -2.51 -0.44 -1.86; Si -0.47 2.50 -1.86; Si -2.03 1.40 -0.31; Si 0.39 -2.30 0.04; Si 2.29 0.45 0.04"}}, {"site_under_the_outermost_atoms_Å": 1.3, "the_guest_lies": "in the site", "formation_energy_eV": {"rev-vdW-DF2": 0.84, "RPBE": 0.75, "BEEF-vdW": 0.75, "r²SCAN+rVV10": 0.89, "range": "0.14 eV, 17% of their mean size", "signs": "agree"}, "energy_over_that_at_4.5_Å_eV": {"rev-vdW-DF2": -0.21, "RPBE": -0.19, "BEEF-vdW": -0.19, "r²SCAN+rVV10": -0.18, "range": "0.03 eV, 16% of their mean size", "signs": "agree"}, "in_rev-vdW-DF2": {"move_off_the_site_Å": 0.15, "height_over_the_clean_face's_outermost_atoms_Å": -1.43, "nearest_neighbours_Å": {"Si": [2.49, 2.49, 2.61, 2.69, 2.69, 2.73, 2.73, 2.75, 2.75]}, "bader_charge_e": 0.22, "largest_move_of_a_film_atom_Å": 0.14, "it_and_its_neighbours_Å": "Mo 0.00 0.00 -1.43; Si 1.31 1.27 -3.13; Si -0.72 -1.67 -3.13; Si 2.12 -1.47 -1.82; Si -0.30 2.26 0.00; Si -2.22 -0.51 0.00; Si 2.43 0.44 -0.27; Si 0.44 -2.43 -0.27; Si -0.57 2.54 -2.32; Si -2.58 -0.37 -2.32"}}, {"site_under_the_outermost_atoms_Å": 4.2, "the_guest_lies": "in the site", "formation_energy_eV": {"rev-vdW-DF2": 0.95, "RPBE": 0.85, "BEEF-vdW": 0.86, "r²SCAN+rVV10": 0.98, "range": "0.13 eV, 14% of their mean size", "signs": "agree"}, "energy_over_that_at_4.5_Å_eV": {"rev-vdW-DF2": -0.09, "RPBE": -0.09, "BEEF-vdW": -0.09, "r²SCAN+rVV10": -0.09, "range": "0.00 eV, of values near zero", "signs": "agree"}, "in_rev-vdW-DF2": {"move_off_the_site_Å": 0.07, "height_over_the_clean_face's_outermost_atoms_Å": -4.21, "nearest_neighbours_Å": {"Si": [2.57, 2.57, 2.58, 2.58, 2.64, 2.64, 2.64, 2.67, 3.04, 3.04]}, "bader_charge_e": 0.21, "largest_move_of_a_film_atom_Å": 0.09, "it_and_its_neighbours_Å": "Mo 0.00 0.00 -4.21; Si -1.11 -1.37 -2.34; Si 0.89 1.52 -2.34; Si 0.20 -2.28 -5.41; Si 2.20 0.62 -5.41; Si -0.42 2.45 -5.10; Si -2.44 -0.47 -5.10; Si -0.73 0.51 -6.70; Si -2.11 1.46 -3.50; Si 0.78 -2.70 -3.05; Si 2.80 0.22 -3.05"}}, {"site_under_the_outermost_atoms_Å": 4.5, "the_guest_lies": "in the site", "formation_energy_eV": {"rev-vdW-DF2": 1.04, "RPBE": 0.94, "BEEF-vdW": 0.94, "r²SCAN+rVV10": 1.07, "range": "0.13 eV, 13% of their mean size", "signs": "agree"}, "in_rev-vdW-DF2": {"move_off_the_site_Å": 0.05, "height_over_the_clean_face's_outermost_atoms_Å": -4.46, "nearest_neighbours_Å": {"Si": [2.58, 2.58, 2.59, 2.59, 2.63, 2.66, 2.66, 2.76, 2.87, 2.87]}, "bader_charge_e": 0.22, "largest_move_of_a_film_atom_Å": 0.05, "it_and_its_neighbours_Å": "Mo 0.00 0.00 -4.46; Si -0.83 -1.57 -6.33; Si 1.18 1.33 -6.33; Si -2.11 -0.68 -3.12; Si -0.11 2.22 -3.12; Si 2.10 -1.45 -5.09; Si 0.40 -2.44 -3.49; Si 2.43 0.48 -3.49; Si 0.68 -0.47 -1.82; Si -2.67 -0.31 -5.46; Si -0.66 2.61 -5.46"}}], "run_times": ["rev-vdW-DF2 single points on a crystal at several volumes in VASP, 3 runs (1 to 6 atoms): 353 to 1,139 s each on 16 vCPUs (AMD EPYC).", "RPBE single points on a crystal at several volumes in VASP, 3 runs (1 to 6 atoms): 25 to 303 s each on 16 vCPUs (AMD EPYC, Intel Xeon).", "BEEF-vdW single points on a crystal at several volumes in VASP, 3 runs (1 to 6 atoms): 420 to 1,017 s each on 16 vCPUs (AMD EPYC).", "r²SCAN+rVV10 single points on a crystal at several volumes in VASP, 3 runs (1 to 6 atoms): 94 to 1,072 s each on 16 vCPUs (AMD EPYC).", "a search with the learned potential PET-MAD, 5 runs (72 atoms): 45 to 71 s each on 16 vCPUs (AMD EPYC, Intel Xeon).", "rev-vdW-DF2 relaxation of a slab in VASP, with the learned potential PET-MAD choosing the steps, 6 runs (72 atoms): 405 to 910 s each on 16 vCPUs (AMD EPYC, Intel Xeon).", "rev-vdW-DF2 single point on a slab in VASP, with Bader's charges by critic2, 5 runs (72 atoms): 769 to 1,162 s each on 16 vCPUs (AMD EPYC, Intel Xeon).", "RPBE, BEEF-vdW and r²SCAN+rVV10 single points on a slab in VASP, 5 runs (72 atoms): 4,184 to 8,219 s each on 16 vCPUs (AMD EPYC, Intel Xeon).", "rev-vdW-DF2 test for spin in VASP, 5 runs (72 atoms): 681 to 1,302 s each on 16 vCPUs (AMD EPYC, Intel Xeon)."]}